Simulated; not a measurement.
{"formula": "Sn3Te3Se", "space_group": "P2_1/m", "property": "band gap", "method": {"name": "HSE06, without phonons or spin–orbit coupling, but for the values that name the coupling", "program": "dft", "known_error": "In our tests HSE06 closed several narrow gaps, of up to 0.3 eV, and an optical one of 0.75 eV. A zero can also be false where the real crystal has a lower symmetry."}, "notes": ["The calculation keeps the crystal's symmetry, so it could miss a gap that needs orbitals or charges to order, or atoms to pair."], "structure": {"cell": {"a": 8.576, "b": 4.211, "c": 11.983, "beta": 90.74}, "sites": [["Sn", "2e", 0.1233, 0.25, 0.1256], ["Sn", "2e", 0.1205, 0.25, 0.6225], ["Sn", "2e", 0.6305, 0.25, 0.627], ["Te", "2e", 0.1335, 0.25, 0.876], ["Te", "2e", 0.6244, 0.25, 0.3575], ["Te", "2e", 0.632, 0.25, 0.8755], ["Se", "2e", 0.1247, 0.25, 0.3737]], "relaxed_in": "r²SCAN+rVV10", "starting_structure": "a calculated one from the Alexandria database"}, "values": {"band_gap_eV": 0.0, "band_gap_with_spin_orbit_eV": 0.0}, "ground_state": {"method": "r²SCAN+rVV10", "program": "dft", "energy_above_hull_meV_per_atom": 54, "band_gap_eV": 0.0, "band_gap_with_spin_orbit_eV": 0.0, "magnetic_order": "none"}, "notes_on_the_results": {"notes": ["When HSE06 is made self-consistent with spin–orbit coupling, there is still no gap."]}, "run_times": {"this_property": ["HSE06 single point with band energies (14 atoms, 48 k-points, bands at 11 k-points): 49 s on 32 vCPUs (AMD EPYC).", "r²SCAN+SOC single point with band energies (14 atoms, 72 k-points, with a search for the band edges over many further k-points): 70 s on 16 vCPUs (AMD EPYC).", "HSE06+SOC single point with band energies (14 atoms, 48 k-points, bands at 5 k-points): 9.6 min on 16 vCPUs (AMD EPYC).", "r²SCAN single point (14 atoms, 24 k-points): 13 s on 4 vCPUs (AMD EPYC).", "r²SCAN single point (14 atoms, 192 k-points): 15 s on 16 vCPUs (AMD EPYC).", "r²SCAN single point with band energies (14 atoms, 120 k-points, bands at 167 k-points): 25 s on 16 vCPUs (AMD EPYC).", "Together these used 3.5 vCPU-hours."]}}